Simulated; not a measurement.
{"material": "amorphous SiO₂/largely crystalline HfO₂ with an oxide layer of 75% Nb and 25% Ca", "family": "dipole layers between amorphous silica and largely crystalline hafnia", "design": {"dopant": "Ca", "codopant": "Nb", "share": 75}, "added_cations_1e14_per_cm2": {"Ca": 1.81, "Nb": 5.44}, "method": "Learned potentials made this structure. NEP89 quenched the two films, and PET-MAD relaxed them, and then, with every mass set to 25 u, melted the middle of the stack at 5000 K, held it at 3200 K for 4.5 ps, cooled it to 1400 K in 9 ps and then to 100 K, and relaxed it. r²SCAN at 500 eV (PAW, Γ point, dipole correction) then relaxed it for up to 12 steps, towards 0.12 eV/Å. Atoms tagged 0 stayed where the potentials put them, and those tagged 2 moved as one body. The undoped stacks' and crystalline oxides' values were calculated beforehand in the DFT code, with the same PAW files. A threshold shift is the vacuum step of a blank, which is the same stack with a layer of HfO₂, less this stack's.", "check_against_measurements": "This method missed its check: for six elements, differences between mean shifts were 0.32 V off, where 0.25 was allowed and predicting no change gives 0.44. That supports a large change's direction, and not its size. The other quantities are unchecked. No measured shift was compared for Ca. No measured shift was compared for Nb.", "limits": "There is no silicon channel, gate metal or fixed charge, and the layer was put at the interface by hand. The potentials have no explicit long-range electrostatics. PET-MAD's energies favour large dipoles more than r²SCAN's do, so it probably exaggerates differences between layers. The slab's free faces can set its gap. The melt's height is fixed by an assumed volume for each oxide, which the added thickness mostly repeats.", "note": "This is one small glass. Its step scatters from glass to glass by 0.6 to 1.2 V, depending on the layer, so only the mean of many is a prediction. A state's shares are as the DFT code divides it among the atoms, and another division would give other shares.", "zero_of_the_shifts": "The blank only adds HfO₂ to HfO₂, which should shift nothing, yet its vacuum step lies 0.26 ± 0.05 V from that of the stack with no layer, for an unknown cause. So the zero of these shifts is unsure by about that much, and those from the blank were mostly more negative than the measured ones.", "threshold_shift_of_all_cells_V": {"mean": -0.289, "standard_error": 0.073, "cells": 126, "mean_from_the_stack_with_no_layer": -0.029}, "r2SCAN": {"vacuum_step_hafnia_less_silica_eV": 0.494, "slab_gap_eV": 2.081, "highest_filled_state_shares": {"O": 0.96, "Si": 0.0, "Hf": 0.04, "Nb": 0.0, "Ca": 0.0}, "lowest_empty_state_shares": {"O": 0.31, "Si": 0.0, "Hf": 0.02, "Nb": 0.66, "Ca": 0.0}, "threshold_shift_V": -1.492, "largest_force_left_eV_per_angstrom": 0.095, "dopants": {"Ca": {"effective_coordination_number": 4.11, "oxygen_bond_angstrom": 2.324, "share_of_its_oxygens_on_Si": 0.5, "share_of_its_oxygens_on_Hf": 0.25}, "Nb": {"effective_coordination_number": 4.61, "oxygen_bond_angstrom": 1.931, "share_of_its_oxygens_on_Si": 0.08, "share_of_its_oxygens_on_Hf": 0.65}}, "Si_O_Si_bridges": 45, "oxygens_on_one_Si": 6, "O_O_bonds": 0}, "structure_from_the_learned_potentials": {"cell_angstrom": [10.5, 10.5, 30.0], "elements": "O O Si Si Si Si O Si O O O Si O O O O O O O O Si Si Si Si O O O O O O O Si O O O O O O Si O Si O O O Si Si Si Si O O Si Si Si O O O Si O O O O O O Si Si Si O O O O O O Hf O O O Hf O Hf O O Hf Hf O Hf O O O O Hf O Hf Hf O O O O O O O O O O O O O O O O Hf O O Hf Hf O Hf O O O O Hf Hf Hf O Hf Hf Hf Hf O O O O O O Hf O O O O Hf Hf O O Hf Nb O Nb O O Nb O Nb O O O O Ca O Nb Ca O O O O O Nb O O O", "tags": "0100001111100111010100100100001000100110110110111110111110110001001100001121112222212221222111221122212121111112122221121212122112112221121121211111111111111111111111111", "positions_angstrom": [[1.488, 1.186, 7.184], [3.605, 1.44, 10.136], [5.208, 3.607, 6.528], [2.001, 6.512, 8.749], [0.108, 1.765, 7.878], [2.524, 10.424, 6.958], [0.238, 3.581, 11.397], [7.904, 0.96, 12.18], [3.303, 3.277, 11.83], [3.665, 1.021, 12.956], [6.84, 2.184, 12.068], [10.142, 4.735, 8.178], [2.964, 9.984, 8.477], [6.718, 8.058, 10.562], [4.808, 9.778, 10.529], [7.748, 0.473, 13.717], [0.076, 7.246, 5.384], [7.203, 0.259, 16.258], [6.92, 10.474, 6.396], [6.116, 8.938, 12.941], [5.449, 0.636, 6.73], [6.545, 5.991, 6.67], [4.087, 4.656, 11.754], [3.738, 6.014, 6.393], [5.057, 3.62, 8.144], [6.696, 3.882, 10.127], [7.717, 6.801, 5.914], [5.443, 2.107, 6.051], [2.614, 6.814, 5.56], [1.752, 9.341, 6.026], [2.209, 7.144, 10.179], [5.653, 4.68, 9.208], [9.348, 0.839, 7.369], [1.266, 7.563, 7.753], [7.635, 10.45, 10.98], [9.539, 5.99, 7.358], [3.376, 6.123, 7.978], [4.131, 7.798, 11.812], [9.604, 4.662, 11.011], [9.103, 8.836, 6.499], [5.475, 8.681, 11.532], [0.086, 1.704, 9.498], [10.342, 3.314, 7.398], [9.419, 1.481, 11.966], [6.863, 3.738, 11.704], [9.23, 7.217, 6.314], [3.069, 1.689, 11.634], [6.919, 1.183, 14.936], [4.492, 5.153, 10.252], [9.183, 4.499, 9.471], [0.176, 1.98, 11.088], [4.172, 0.146, 9.356], [2.697, 7.145, 11.711], [8.344, 4.36, 12.032], [10.169, 6.105, 11.36], [1.324, 7.794, 12.428], [10.162, 7.585, 11.991], [7.96, 9.428, 8.594], [1.496, 1.306, 11.658], [9.38, 8.513, 10.887], [6.523, 4.466, 6.102], [3.907, 4.44, 5.965], [3.986, 0.092, 6.211], [7.948, 9.066, 10.195], [1.427, 7.761, 6.136], [8.323, 10.082, 7.167], [5.608, 4.495, 12.475], [2.99, 5.68, 12.346], [5.176, 6.732, 6.203], [1.083, 5.178, 8.789], [6.45, 5.825, 8.32], [5.37, 0.556, 8.35], [7.826, 4.454, 20.578], [7.539, 5.332, 18.812], [7.521, 4.34, 22.793], [4.323, 3.657, 14.71], [7.368, 1.105, 20.399], [9.393, 5.564, 21.009], [7.522, 8.121, 24.172], [0.527, 6.875, 22.591], [4.022, 4.346, 22.803], [5.772, 5.457, 23.076], [4.02, 8.124, 24.178], [0.799, 9.516, 14.806], [5.772, 0.213, 23.085], [0.522, 4.345, 22.802], [9.272, 1.576, 24.565], [9.305, 7.959, 18.628], [2.271, 1.58, 24.572], [4.021, 2.876, 24.196], [5.772, 1.578, 24.563], [0.563, 4.54, 20.361], [1.027, 8.069, 18.603], [2.248, 5.509, 20.936], [2.272, 9.273, 24.609], [2.272, 4.025, 24.616], [2.274, 0.21, 21.007], [2.386, 6.458, 17.384], [9.268, 4.021, 24.614], [0.525, 9.599, 22.793], [4.014, 1.627, 22.609], [4.822, 6.203, 18.203], [2.27, 6.83, 24.556], [3.86, 4.088, 19.253], [7.52, 1.623, 22.607], [7.785, 7.781, 16.588], [0.097, 7.245, 16.41], [5.774, 5.222, 20.747], [1.616, 2.83, 19.99], [8.357, 9.454, 17.574], [6.358, 4.484, 16.821], [4.01, 6.875, 22.592], [4.063, 6.444, 20.281], [0.524, 8.123, 24.177], [5.774, 9.268, 24.604], [2.272, 0.218, 23.09], [7.522, 9.595, 22.786], [3.288, 0.997, 16.584], [5.728, 0.236, 21.02], [4.02, 9.6, 22.793], [3.431, 1.892, 14.73], [0.522, 2.876, 24.197], [2.961, 2.355, 18.439], [9.273, 6.826, 24.544], [0.56, 0.977, 20.274], [9.272, 5.456, 23.076], [2.271, 5.463, 23.081], [5.213, 0.384, 17.229], [1.431, 1.616, 15.074], [5.775, 4.022, 24.615], [6.687, 2.905, 19.724], [1.892, 9.21, 17.186], [5.77, 6.828, 24.543], [0.524, 1.628, 22.61], [7.522, 2.874, 24.193], [9.362, 3.109, 20.285], [2.703, 8.028, 19.748], [9.27, 9.266, 24.602], [9.165, 0.423, 20.908], [8.799, 6.308, 17.608], [9.273, 0.212, 23.086], [5.042, 2.517, 17.73], [7.52, 6.869, 22.589], [3.984, 9.669, 20.451], [1.156, 0.314, 16.475], [1.0, 5.332, 14.853], [0.929, 7.74, 14.766], [1.18, 1.28, 18.168], [2.119, 3.643, 17.063], [1.086, 5.138, 16.69], [9.824, 10.479, 16.796], [4.066, 7.2, 16.638], [7.477, 5.459, 14.37], [0.287, 5.71, 18.666], [4.037, 0.465, 18.921], [2.752, 7.559, 15.086], [7.282, 7.766, 14.334], [9.616, 7.604, 13.509], [6.018, 4.518, 15.045], [9.334, 4.186, 14.433], [5.125, 8.077, 20.388], [5.293, 1.03, 15.124], [5.152, 6.339, 15.391], [4.82, 8.893, 16.917], [0.433, 9.684, 19.454], [5.59, 4.186, 18.607], [7.048, 0.009, 18.708], [9.646, 4.71, 16.6], [7.25, 2.789, 14.863]]}, "structure_after_r2SCAN": {"cell_angstrom": [10.5, 10.5, 30.0], "elements": "O O Si Si Si Si O Si O O O Si O O O O O O O O Si Si Si Si O O O O O O O Si O O O O O O Si O Si O O O Si Si Si Si O O Si Si Si O O O Si O O O O O O Si Si Si O O O O O O Hf O O O Hf O Hf O O Hf Hf O Hf O O O O Hf O Hf Hf O O O O O O O O O O O O O O O O Hf O O Hf Hf O Hf O O O O Hf Hf Hf O Hf Hf Hf Hf O O O O O O Hf O O O O Hf Hf O O Hf Nb O Nb O O Nb O Nb O O O O Ca O Nb Ca O O O O O Nb O O O", "tags": "0100001111100111010100100100001000100110110110111110111110110001001100001121112222212221222111221122212121111112122221121212122112112221121121211111111111111111111111111", "positions_angstrom": [[1.488, 1.186, 7.184], [3.634, 1.441, 10.15], [5.208, 3.607, 6.528], [2.001, 6.512, 8.749], [0.108, 1.765, 7.878], [2.524, 10.424, 6.958], [0.277, 3.621, 11.357], [7.918, 1.014, 12.173], [3.328, 3.3, 11.846], [3.696, 1.068, 12.974], [6.827, 2.208, 12.004], [10.142, 4.735, 8.178], [2.964, 9.984, 8.477], [6.753, 8.076, 10.591], [4.808, 9.741, 10.486], [7.77, 0.629, 13.739], [0.076, 7.246, 5.384], [7.27, 0.64, 16.277], [6.92, 10.474, 6.396], [6.118, 9.087, 12.918], [5.449, 0.636, 6.73], [6.545, 5.991, 6.67], [4.102, 4.686, 11.75], [3.738, 6.014, 6.393], [5.057, 3.62, 8.144], [6.72, 3.918, 10.118], [7.717, 6.801, 5.914], [5.443, 2.107, 6.051], [2.614, 6.814, 5.56], [1.752, 9.341, 6.026], [2.238, 7.149, 10.171], [5.653, 4.68, 9.208], [9.348, 0.839, 7.369], [1.266, 7.563, 7.753], [7.68, 10.462, 10.994], [9.539, 5.99, 7.358], [3.376, 6.123, 7.978], [4.178, 7.791, 11.824], [9.628, 4.702, 11.03], [9.103, 8.836, 6.499], [5.496, 8.71, 11.533], [0.102, 1.714, 9.49], [10.342, 3.314, 7.398], [9.428, 1.532, 11.927], [6.883, 3.772, 11.698], [9.23, 7.217, 6.314], [3.094, 1.706, 11.648], [6.975, 1.471, 14.911], [4.48, 5.15, 10.232], [9.195, 4.562, 9.487], [0.201, 2.015, 11.078], [4.172, 0.146, 9.356], [2.726, 7.176, 11.708], [8.366, 4.375, 12.035], [10.178, 6.134, 11.459], [1.365, 7.884, 12.378], [10.201, 7.662, 11.99], [7.96, 9.428, 8.594], [1.517, 1.336, 11.644], [9.43, 8.522, 10.821], [6.523, 4.466, 6.102], [3.907, 4.44, 5.965], [3.986, 0.092, 6.211], [7.976, 9.083, 10.2], [1.427, 7.761, 6.136], [8.323, 10.082, 7.167], [5.636, 4.56, 12.44], [2.993, 5.704, 12.333], [5.176, 6.732, 6.203], [1.083, 5.178, 8.789], [6.45, 5.825, 8.32], [5.37, 0.556, 8.35], [7.857, 4.848, 20.552], [7.558, 5.692, 18.765], [7.543, 4.803, 22.743], [4.352, 3.933, 14.664], [7.398, 1.506, 20.37], [9.413, 5.979, 20.94], [7.543, 8.584, 24.122], [0.548, 7.337, 22.54], [4.043, 4.809, 22.752], [5.794, 5.919, 23.026], [4.041, 8.587, 24.128], [0.825, 9.832, 14.722], [5.793, 0.675, 23.034], [0.543, 4.808, 22.752], [9.293, 2.038, 24.515], [9.378, 8.324, 18.64], [2.292, 2.043, 24.522], [4.043, 3.339, 24.146], [5.793, 2.04, 24.512], [0.599, 4.938, 20.353], [1.073, 8.483, 18.554], [2.274, 5.925, 20.878], [2.293, 9.735, 24.559], [2.293, 4.487, 24.565], [2.281, 0.627, 20.944], [2.456, 6.838, 17.335], [9.289, 4.483, 24.564], [0.546, 10.062, 22.742], [4.035, 2.09, 22.559], [4.895, 6.595, 18.13], [2.292, 7.292, 24.506], [3.883, 4.497, 19.172], [7.542, 2.085, 22.557], [7.866, 8.148, 16.597], [0.183, 7.625, 16.414], [5.79, 5.621, 20.683], [1.647, 3.234, 19.921], [8.436, 9.824, 17.599], [6.403, 4.791, 16.752], [4.031, 7.338, 22.542], [4.097, 6.862, 20.234], [0.545, 8.585, 24.127], [5.795, 9.731, 24.554], [2.293, 0.681, 23.04], [7.543, 10.058, 22.736], [3.344, 1.368, 16.538], [5.737, 0.672, 20.97], [4.041, 10.062, 22.742], [3.488, 2.148, 14.665], [0.543, 3.338, 24.147], [2.999, 2.74, 18.388], [9.294, 7.288, 24.494], [0.583, 1.398, 20.212], [9.293, 5.919, 23.026], [2.293, 5.925, 23.031], [5.268, 0.739, 17.216], [1.492, 1.921, 14.985], [5.796, 4.485, 24.565], [6.72, 3.304, 19.688], [1.975, 9.586, 17.108], [5.791, 7.291, 24.493], [0.545, 2.09, 22.56], [7.543, 3.336, 24.143], [9.396, 3.514, 20.239], [2.717, 8.43, 19.713], [9.292, 9.728, 24.552], [9.201, 0.84, 20.859], [8.858, 6.678, 17.637], [9.294, 0.675, 23.035], [5.092, 2.871, 17.709], [7.541, 7.332, 22.538], [4.01, 10.089, 20.435], [1.197, 0.669, 16.432], [1.015, 5.714, 14.834], [0.988, 8.066, 14.738], [1.214, 1.696, 18.076], [2.157, 4.018, 16.994], [1.126, 5.519, 16.677], [9.867, 10.818, 16.721], [4.122, 7.561, 16.59], [7.48, 5.75, 14.268], [0.348, 6.081, 18.618], [4.053, 0.833, 18.868], [2.818, 7.905, 15.013], [7.34, 8.053, 14.371], [9.654, 7.825, 13.491], [6.024, 4.84, 14.991], [9.35, 4.517, 14.46], [5.152, 8.492, 20.32], [5.353, 1.319, 15.083], [5.182, 6.641, 15.337], [4.874, 9.252, 16.869], [0.456, 10.134, 19.314], [5.623, 4.553, 18.57], [7.097, 0.39, 18.693], [9.673, 5.1, 16.582], [7.298, 3.071, 14.762]]}, "run_times": ["melt and quench of 2 cells with the learned potential PET-MAD, 64 runs (169 atoms): 3,051 to 6,367 s each on 4 vCPUs (AMD EPYC).", "r²SCAN relaxation, 128 runs (169 atoms): 98 to 828 s each on 16 vCPUs (AMD EPYC, Intel Xeon).", "HSE06 single point, 3 runs (169 atoms): 492 to 898 s each on 16 vCPUs (AMD EPYC, Intel Xeon)."]}